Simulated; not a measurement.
{"formula": "Li3FeH7", "space_group": "Cm", "property": "relaxed structure and formation energy", "method": {"name": "r²SCAN", "program": "dft", "known_error": "On compounds other than oxides and halides in our tests, it missed measured formation enthalpies by 0.06 eV per atom and volumes by 1.6% on average. Its competing phases and elements may have used any of our builds. Put on one zero, their energies agreed within 0.13 meV per atom in nine of ten, but about one magnetic run in fifty ended in another state."}, "notes": ["A learned potential took the relaxation's first steps, and DFT finished it. No distortion of lower symmetry was looked for, except any that an order of spins or orbitals brings, so the crystal may be unstable against one.", "The hull is built from a list of measured and predicted phases of these elements, in the same method. Most of those were relaxed by a learned potential and then loosely by DFT, which in a few left the potential's cell as it was.", "In our tests the cohesive energies of 22 transition metals missed by 0.4 eV per atom on average, and a compound carries its elements' errors in proportion.", "The formation energy leaves out zero-point energy, which matters with so much hydrogen.", "A label such as Li1 counts that element's sites, in the structure's order.", "The formation energy is relative to bcc Li, ferromagnetic bcc Fe and H₂ molecules.", "Our list of phases has no other structure of this formula, so none was compared.", "The gap in r²SCAN is typically 20 to 30% too narrow, by our tests.", "r²SCAN puts the magnetic metals Cr, Fe and Co too low in energy beside many of their compounds, so this crystal's energy above the hull may be too high."], "structure": {"cell": {"a": 6.607, "b": 6.784, "c": 4.647, "beta": 134.02}, "sites": [["Li", "2a", 0, 0, 0], ["Li", "4b", 0.0214, 0.271, 0.5045], ["Fe", "2a", 0.5148, 0, 0.9835], ["H", "2a", 0.2419, 0, 0.8907], ["H", "2a", 0.3301, 0, 0.5233], ["H", "2a", 0.699, 0, 0.4468], ["H", "4b", 0.2293, 0.3769, 0.0419], ["H", "4b", 0.4463, 0.2164, 0.9649]], "relaxed_in": "r²SCAN", "before_relaxation": {"source": "a calculated one from the Alexandria database", "space_group": "Cm", "cell": {"a": 6.53, "b": 6.76, "c": 4.653, "beta": 133.67}, "sites": [["Li", "2a", 0, 0, 0], ["Li", "4b", 0.021, 0.2662, 0.5049], ["Fe", "2a", 0.5152, 0, 0.9837], ["H", "2a", 0.2362, 0, 0.8865], ["H", "2a", 0.3288, 0, 0.5243], ["H", "2a", 0.7015, 0, 0.4463], ["H", "4b", 0.2312, 0.3746, 0.0366], ["H", "4b", 0.4471, 0.2189, 0.9685]]}}, "values": {"formation_energy_eV_per_atom": -0.257, "energy_above_hull_meV_per_atom": 44, "cohesive_energy_eV_per_atom": 2.6, "band_gap_eV": 2.57, "gap_is_direct": false, "least_direct_gap_eV": 2.6, "density_g_per_cm3": 1.86, "volume_Å3_per_atom": 6.81, "magnetic_order": "none", "dimensions_of_bonding": 3, "is_polar": true, "nearest_neighbours_Å": {"Fe–H": 1.5, "Li–H": 1.82}, "neighbours": {"Li1": "7 H at 1.82 to 2.10 Å", "Li2": "7 H at 1.89 to 2.26 Å", "Fe": "7 H at 1.50 to 1.57 Å [FeH₇ pentagonal bipyramid]", "H1 and H2": "1 Fe at 1.53 to 1.56 Å and 3 Li (1 at 1.82 to 1.99 and 2 at 2.04 to 2.26 Å)", "H3, H4 and H5": "1 Fe at 1.50 to 1.57 Å and 3 Li at 1.86 to 2.19 Å"}, "shortest_distances_of_other_pairs_Å": {"Li–Fe": 2.74, "Li–Li": 2.76}, "lowest_mixture_of_other_formulas": [{"formula": "Li4FeH6", "space_group": "R-3c", "share_of_atoms": 0.75, "formation_energy_eV_per_atom": -0.402, "structure_is_by_analogy": true}, {"formula": "H2", "share_of_atoms": 0.227}, {"formula": "Fe", "share_of_atoms": 0.023}], "energy_above_that_mixture_meV_per_atom": 44}, "notes_on_the_results": {"notes": ["Through its 7 H, Li1 shares faces with 2 Li, edges with 2 Li and 1 Fe, and corners with 4 Li and 5 Fe. Through its 7 H, Li2 shares a face with 1 Li, edges with 4 Li and 3 Fe, and corners with 3 Li and 1 Fe. Through its 7 H, Fe shares edges with 7 Li, and corners with 7 Li.", "The relaxed crystal is itself among the listed phases, one from Alexandria.", "No moments survive from a start with parallel spins.", "The band gap is indirect, from a point near k = (0, 0.34, 0.5) to the zone-boundary point k = (1, 0, −0.5). The least direct gap lies at the zone-boundary point k = (1, 0, −0.5). Here k is in the reciprocal axes of the conventional cell."]}, "run_times": {"relaxation_and_ground_state": ["The learned potential PET-OMat, first guess at the structure, which DFT may not use (11 atoms): 10 s on 4 vCPUs (Intel Xeon).", "r²SCAN single point, 2 runs (11 atoms): 12 s (5×5×5 k-mesh, spin-polarised) and 15 s (8×8×8 k-mesh) on 4 vCPUs (Intel Xeon).", "r²SCAN relaxation (11 atoms, 5×5×5 k-mesh, 6 steps): 13 s on 4 vCPUs (Intel Xeon).", "r²SCAN single point with band energies, 3 runs (11 atoms, 5×5×5 k-mesh): from 9 s (bands at 65 k-points) to 15 s (bands at 240 k-points) on 4 vCPUs (Intel Xeon), summing to 35 s.", "Together these used 5.7 vCPU-minutes."]}}